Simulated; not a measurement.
{"formula": "Nb2VW", "space_group": "Fm-3m", "property": "optical response and colour of a metal", "method": {"name": "r²SCAN", "program": "dft", "known_error": "In our tests on 21 metals, its reflectance near 633 nm missed the measured one by 4 percentage points in the median, but by 19 to 28 in copper, TiN and AuAl₂, and in an earlier test by 38 in VN."}, "notes": ["The spectrum is that of independent particles, without local fields or spin–orbit coupling. The free electrons' damping isn't calculated, but taken as 0.1 eV. The transitions between bands are smeared by 0.1 eV, and their lifetimes, which would smooth peaks and dips, are left out.", "A reflectance is a flat surface's at normal incidence, and the colour is that of its mirror reflection in daylight. They and ε are means over polarisations. The film is free-standing and has that mean ε, and the sunlight is AM1.5G. The sphere is far smaller than the wavelength, and a value for a range is a mean over photon energy.", "These are the figures of the magnetic order that is given, and can change much with that order. The plasma energy and colour can be far off if the moments are false. Its magnetic order, with its orbitals, has less symmetry than the structure, and so adds to any difference between polarisations. Domains, or warmth, would average that part out.", "The lowest plasmon is taken as the first energy at which ε₁ rises through zero with an ε₂ under 2, or under 5 if that zero is sharp. The strongest peak of energy loss can lie far higher. Over 8 eV ε₁ often grazes zero, so the plasmon can be many eV wide, and another zero could have counted. Its energy hasn't been tested against measurement.", "The remaining notes are on the crystal's structure and ground state.", "r²SCAN can give a metal moments that are too large, or that the real one lacks, and can choose the wrong order."], "caution": "The crystal's structure or ground state is in some doubt; see the notes after the results.", "values": {"unscreened_plasma_energy_of_free_electrons_eV": 5.14, "lowest_plasmon_eV": 11.4, "interband_onset_eV": null, "reflectance_percent": {"450 nm": 54, "550 nm": 56, "633 nm": 56, "650 nm": 56}, "permittivity_at_633_nm": {"ε1": 1.0, "ε2": 24}, "interband_ε2": {"0.5 eV": 93, "0.75 eV": 56, "1 eV": 62, "1.25 eV": 35, "1.5 eV": 24, "2 eV": 24, "3 eV": 20, "5 eV": 17}, "colour_CIELAB": {"L*": 79, "a*": -1, "b*": 2, "C*": 2}, "sunlight_absorbed_by_an_opaque_piece_percent": 36, "daylight_through_a_10_nm_film_percent": 18, "width_of_hyperbolic_range_eV": null, "absorption_of_a_small_sphere_in_water_um2_per_um3": {"400 to 700 nm": 11, "700 to 1350 nm": 4.4}, "mean_interband_ε2_from_800_to_2500_nm": 50}, "structure": {"cell": {"a": 6.426}, "sites": [["Nb", "8c", 0.25, 0.25, 0.25], ["V", "4a", 0, 0, 0], ["W", "4b", 0.5, 0.5, 0.5]], "relaxed_in": "r²SCAN", "starting_structure": "a calculated one from the Alexandria database"}, "ground_state": {"method": "r²SCAN", "program": "dft", "energy_above_hull_meV_per_atom": 55, "magnetic_order": "antiferromagnetic"}, "notes_on_the_results": {"notes": ["The mean ε₁ first rises through zero at 1.81 eV, but with an ε₂ of 22 that is too damped to count as a plasmon. The lowest zero that is sharp, or has little loss, is the plasmon at 11.40 eV.", "The mean ε₂ of the transitions between bands is already over 1 at 0.3 eV, the lowest energy that is looked at, so no onset is given. A clear window, in which it stays under 1 just above the plasmon, is looked for only where the plasmon lies under 5 eV.", "The absorption of a small sphere of it in water has no strong, clear peak between 0.5 and 5 eV, but rises to 30 μm² per μm³ by 5 eV. The sphere's plasmon needs ε₁ near −3.5 and a small ε₂.", "From 2.18 eV to 2.97 eV, ε₁ is negative for one polarisation and positive for another, and that is the widest of several such stretches. But to count as hyperbolic it has to be larger in size than ε₂ in both, and no such range is 0.05 eV wide. Within that stretch it comes nearest at 2.60 eV, where ε is −1.6 + 22i at 55° from a and 1.7 + 21i at 45° from b.", "The order of its spins splits polarisations that the structure makes alike, so its contrast between polarisations and any hyperbolic range may owe something to that order, and aren't given as values.", "The remaining notes are on the crystal's structure and ground state.", "In its magnetic order, a distortion strains the crystal by up to 0.3%, which is averaged out in the structure that is given."]}, "run_times": {"this_property": ["r²SCAN single point with independent-particle optics (8 atoms, 864 k-points, 136 bands, k·p interpolation between the k-points, spin-polarised): 67 s on 16 vCPUs (AMD EPYC)."]}}